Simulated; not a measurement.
{"molecule": "SnMe", "what": "The cross section and rate for the ionisation of methyltin by electrons, with its polarisability, in the gas", "formula": "CH3Sn", "ligands": {"Me": "methyl"}, "about": "Each species is calculated as one molecule in vacuum, in its lowest form found. Molecules are chosen to fill series, and some have never been made.", "series": ["The ions of MMe, in the gas", "The ions of SnX, in the gas", "The ions of SnHₙMe, in the gas", "The ions of SnMeₙ, in the gas", "The ions of SnMeFₙ, in the gas", "The ions of SnMeClₙ, in the gas", "The ions of SnMeBrₙ, in the gas", "The ions of SnMeIₙ, in the gas", "The ions of SnMe(NH2)ₙ, in the gas", "The ions of SnMe(NMe2)ₙ, in the gas", "The ions of SnMe(OH)ₙ, in the gas", "The ions of SnMe(OMe)ₙ, in the gas"], "method": {"structure": "The lowest form found of the neutral, a doublet, from starts that the learned potential OrbMol-v2 proposed. It was relaxed in ωB97X-D3(BJ), in PySCF.", "cross_section": "The binary-encounter-Bethe (BEB) model of Kim and Rudd (Phys. Rev. A 50, 3954), a formula with no fitted constant, on the binding and kinetic energies of Hartree–Fock orbitals from PySCF 2.15.1. Those are in def2-TZVP. The level with the largest share (95%) of the orbital that ωB97X-D3(BJ)'s ion lacks is moved to ωB97M-V's vertical ionisation energy, as is any that lies above that, and the others keep Hartree–Fock's energies, which are often too deep. The rates depend strongly on those levels, so they're rougher than the peak. It's the total over all the ions that a collision gives, but leaves out excitation followed by autoionisation. Orbitals of like energies are listed together. Atoms beyond Ne have that basis uncontracted, and SBKJC core potentials, after Huo and Kim (Chem. Phys. Lett. 319, 576). Ionisation from those cores is left out.", "on_G₀W₀'s_levels": "The same sum, on ωB97X-D3(BJ)'s orbitals in that basis, with their binding energies from PySCF's G₀W₀ (density-fitted, by analytic continuation), and with no level moved. Each estimates a band of the photoelectron spectrum, without spin–orbit coupling, though beyond about 20 eV a real band often breaks up into satellites. Levels that DFT puts deeper than 40 eV only keep DFT's energies, and are marked so. A level's make-up is Löwdin's, in the free atoms' orbitals. Each spin has levels of its own, which only roughly stand for the ion's multiplets.", "dipole_and_polarisability": "ωB97M-V without its VV10 term, in PySCF, with all electrons in x2c-TZVPPall and diffuse functions. The polarisability is the electronic part alone, from the dipole in small static fields."}, "checks_against_measurements": ["On 13 measured peak cross sections of main-group molecules (etchants, CO2 and halides of Si, Ga, Ge and Sn), BEB on Hartree–Fock's levels is off by a mean of 1.54 Å² (20.6%), and it misses the limits that were set beforehand (20% in values, 50% in their differences, and 85% of those with the right sign). Its mean signed error is -9.8%, and its largest is 3.71 Å². Its differences between related molecules are 38% off, and 10 of the 11 that are clearly not zero have the right sign. On those 13, BEB on G₀W₀'s levels is off by 22.7%, and misses the limits too. On 7 more (alcohols, oxides of nitrogen and C2H2), which are too few to judge, the two are off by 12.5% and 20.6%, or 16.1% and 19.5% with a rough value for SiMe4.", "The rates, and the cross sections away from the peak, aren't checked.", "On 240 measured photoelectron bands up to 20 eV, of 50 small closed-shell molecules with no metal (matched in order), G₀W₀ is off by a mean of 0.24 eV (1.6%) and at most 1.0 eV, which passes the limit of 3% that was set beforehand. On 58 measured first bands of closed shells, many with heavy atoms, G₀W₀ is off by a mean of 0.15 eV (1.3%) and at most 0.5 eV, which passes the limit of 3% that was set beforehand. Radicals' aren't checked.", "On 16 measured polarisabilities (of hydrides, halides, three metallocenes and OsO4), ωB97M-V is off by a mean of 0.31 Å³ (3.6%), which passes the limit of 6% that was set beforehand, as do its trends. It had no case like this one, so this counts as unchecked."], "vertical_ionisation_energy_eV": {"ωB97M-V": 6.75, "PBE0-D3(BJ)": 6.8, "r²SCAN-D4": 6.89, "B2GP-PLYP-D3(BJ)": 6.74, "CCSD(T)": 6.79}, "Hartree–Fock_orbitals_[binding_eV,kinetic_eV,electrons]": [[6.8, 8.7, 1, "moved to the ionisation energy"], [8.8, 16.8, 1], [9.2, 18.8, 1], [14.1, 14.1, 1], [14.8, 24.8, 4], [15.5, 12.1, 1], [25.0, 31.7, 2], [304.9, 435.9, 2]], "BEB_cross_section_Å²": {"8 eV": 0.424, "10 eV": 1.28, "12 eV": 2.22, "15 eV": 3.33, "20 eV": 5.27, "30 eV": 7.32, "50 eV": 8.31, "70 eV": 8.07, "100 eV": 7.32, "200 eV": 5.29, "500 eV": 2.9, "1000 eV": 1.71}, "its_peak": {"eV": 52, "Å²": 8.31}, "BEB_rate_coefficient_for_Maxwellian_electrons_m³_per_s": {"kT = 2 eV": {"value": 1.4e-15, "with_the_methods'_highest_and_lowest_ionisation_energies": [1.2e-15, 1.4e-15]}, "kT = 3 eV": {"value": 6.1e-15, "with_the_methods'_highest_and_lowest_ionisation_energies": [5.8e-15, 6.2e-15]}, "kT = 5 eV": {"value": 2.4e-14, "with_the_methods'_highest_and_lowest_ionisation_energies": [2.4e-14, 2.4e-14]}, "kT = 10 eV": {"value": 8.6e-14, "with_the_methods'_highest_and_lowest_ionisation_energies": [8.4e-14, 8.6e-14]}}, "on_G₀W₀'s_levels": {"G₀W₀_levels_[binding_eV,kinetic_eV,electrons,make-up]": [[6.7, 9.1, 1, "96% Sn 5p"], [8.9, 19.0, 1, "36% C 2p, 32% Sn 5p"], [9.2, 20.0, 1, "42% C 2p, 32% Sn 5p"], [13.8, 13.6, 1, "58% Sn 5s, 35% C 2p"], [13.9, 25.1, 4, "58% C 2p, 36% H 1s"], [14.4, 11.7, 1, "68% Sn 5s, 27% C 2p"], [22.0, 32.2, 2, "52% C 2s, 39% H 1s"], [278.9, 435.5, 2, "99% C 1s", "DFT's"]], "BEB_cross_section_Å²": {"8 eV": 0.439, "10 eV": 1.28, "12 eV": 2.19, "15 eV": 3.43, "20 eV": 5.49, "30 eV": 7.69, "50 eV": 8.71, "70 eV": 8.46, "100 eV": 7.67, "200 eV": 5.54, "500 eV": 3.03, "1000 eV": 1.78}, "its_peak": {"eV": 52, "Å²": 8.72}, "BEB_rate_coefficient_for_Maxwellian_electrons_m³_per_s": {"kT = 2 eV": 1.4e-15, "kT = 3 eV": 6.2e-15, "kT = 5 eV": 2.5e-14, "kT = 10 eV": 8.9e-14}, "agreement": "Its first level, at 6.71 eV, is 1% above ωB97M-V's vertical ionisation energy without its spin–orbit shift. Its peak is 5% above that on Hartree–Fock's levels, and its rate at kT = 3 eV is 1% above theirs."}, "in_ωB97M-V": {"dipole_moment_D": 0.34, "mean_polarisability_Å³": 9.97}, "atoms_in_ωB97X-D3(BJ)_Å": "Sn 0.000 0.000 0.000; C 1.993 -0.366 0.803; H 2.430 -1.181 0.212; H 1.971 -0.690 1.846; H 2.649 0.501 0.704", "run_times": ["ωB97X-D3(BJ) relaxations of a neutral species, with its vibrations, and its single points in four functionals and with spin–orbit coupling, and its ions at that structure, its Hartree–Fock orbitals and its dipole in small fields, in PySCF (5 atoms): 168 s on 4 vCPUs (Intel Xeon).", "ωB97X-D3(BJ) single points of a neutral and its cation, with the neutral's Hartree–Fock orbitals and G0W0 levels, in PySCF (5 atoms): 13 s on 4 vCPUs (Intel Xeon)."]}